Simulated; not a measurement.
{"material": "amorphous Al₄₉Si₃₃B₁₈ oxynitride with 39% N", "nominal_atomic_percent": {"Al": 20.47, "B": 7.52, "N": 22.7, "O": 35.51, "Si": 13.79}, "how_its_cells_were_made": "The learned potential PET-MAD-S 1.6 cooled 6 melts of about 101 atoms (starting temperature 4100 to 4400 K) at 110 to 120 K/ps, with its pressure corrected to DFT's, to 45% of their starting temperature, and then to 300 K in a few ps. VASP, in r²SCAN+rVV10 without spin, then relaxed each glass's atoms and volume at 0 K. Springs kept the hot anions from pairing. So fast a quench leaves more disorder than a real glass has, and the composition may really crystallise or unmix.", "caution": "Some of these results are doubtful; see the notes after them.", "cell": "Number 6 of 6. One cell's values scatter about the glass's.", "atoms_in_the_cell": {"Al": 21, "B": 8, "N": 23, "O": 37, "Si": 14}, "structure": {"method": "A learned potential's quench, last relaxed in r²SCAN+rVV10 by our DFT code.", "cubic_cell_side_angstrom": 10.48, "positions_angstrom": {"Al": [[8.92, 0.0, 5.9], [9.54, 5.16, 8.87], [5.93, 9.43, 9.81], [4.09, 4.43, 10.38], [8.52, 3.03, 7.13], [7.03, 6.25, 3.25], [9.35, 7.9, 7.09], [3.87, 5.45, 3.04], [7.12, 3.67, 9.48], [6.9, 9.04, 4.83], [2.2, 6.19, 8.57], [7.71, 8.51, 1.86], [3.01, 8.73, 9.31], [1.75, 9.18, 6.66], [5.94, 3.45, 1.94], [7.43, 5.71, 6.73], [0.4, 8.45, 2.18], [5.61, 8.75, 7.22], [1.23, 0.12, 4.1], [4.92, 6.33, 8.85], [3.81, 8.48, 4.13]], "B": [[0.97, 7.99, 4.81], [1.98, 1.11, 9.3], [9.6, 3.96, 4.49], [9.23, 0.05, 3.12], [0.66, 6.42, 0.05], [7.2, 1.34, 3.48], [9.98, 6.28, 3.73], [8.42, 10.3, 10.33]], "N": [[8.1, 8.83, 6.17], [5.27, 1.22, 6.87], [9.28, 5.94, 7.19], [3.49, 4.78, 8.59], [0.4, 7.57, 6.02], [7.52, 9.54, 0.38], [5.1, 9.27, 5.46], [5.7, 6.84, 7.21], [2.01, 8.98, 4.82], [3.4, 6.96, 9.83], [10.33, 5.22, 4.63], [4.7, 2.94, 0.71], [1.07, 7.24, 1.02], [3.35, 1.46, 9.05], [8.35, 1.1, 2.61], [9.9, 0.03, 4.34], [6.8, 5.85, 5.04], [9.13, 3.33, 8.91], [6.9, 0.44, 4.56], [2.91, 2.72, 6.43], [9.42, 0.51, 9.67], [5.88, 5.08, 9.96], [0.67, 5.65, 9.48]], "O": [[9.21, 3.63, 3.22], [0.06, 10.22, 7.08], [8.34, 5.91, 9.83], [1.02, 2.07, 9.34], [6.85, 8.16, 3.34], [6.74, 9.93, 8.25], [7.19, 4.15, 7.54], [3.98, 9.79, 2.95], [2.85, 1.02, 1.05], [3.22, 5.31, 1.25], [8.08, 1.3, 6.99], [3.36, 7.24, 2.57], [4.52, 9.17, 8.59], [2.14, 7.98, 7.92], [6.13, 7.6, 9.72], [9.98, 2.53, 0.95], [5.14, 0.19, 0.27], [2.74, 0.1, 6.85], [4.38, 4.8, 6.11], [9.32, 3.25, 5.62], [1.4, 9.89, 2.39], [1.66, 5.29, 6.86], [1.51, 10.2, 9.28], [6.5, 2.48, 3.25], [1.78, 1.73, 4.13], [9.82, 8.45, 8.74], [7.56, 3.39, 1.04], [0.48, 7.38, 3.63], [7.16, 6.85, 1.43], [6.65, 2.01, 9.1], [9.32, 9.27, 2.3], [4.29, 1.51, 4.46], [3.01, 8.91, 0.64], [5.63, 5.11, 2.65], [4.22, 6.76, 4.62], [3.23, 3.98, 3.85], [8.87, 6.44, 3.04]], "Si": [[4.19, 1.47, 0.13], [2.96, 10.08, 1.77], [5.32, 0.56, 5.26], [2.9, 7.01, 0.99], [8.73, 2.67, 1.99], [6.64, 1.04, 7.84], [10.4, 9.94, 8.7], [5.25, 6.09, 5.69], [3.05, 2.58, 4.64], [3.17, 4.27, 7.02], [0.23, 5.87, 6.18], [3.59, 1.38, 7.33], [6.92, 6.35, 10.41], [9.97, 2.2, 9.86]]}}, "density": {"method": "The volume that VASP's r²SCAN+rVV10 gave after the learned potential's quench.", "known_error": "It was 4% from the measured density (root mean square) in 45 oxide glasses and dense films.", "g_per_cm3": 2.83}, "thermal_conductivity": {"method": "Calculated by the harmonic theory of Allen and Feldman, in r²SCAN+rVV10 without spin, by our plane-wave PAW DFT code. That relaxed the cell's atoms again at its volume, to 0.003 eV/Å, and found its force constants by perturbation theory, at 500 eV and Γ. They were interpolated to 4×4×4 wavevectors, with the long-ranged forces of the Born charges. A mode's diffusivity sums its couplings to the others by the heat flux, and we gave that sum's delta function a Gaussian's standard deviation of 1.6 meV, which is four spacings of the lower half of the modes. The modes have Bose–Einstein statistics, and the structure is frozen at every temperature. Anharmonicity, the long free paths of sound waves, any electrons' heat and a film's interfaces are left out.", "known_error": "It usually reads low, and it failed its check on films. For about 55 bulk oxide glasses at room temperature, it gave a median 0.8 of the measured value, and 0.65 to 1.1 for eight in ten. About a quarter of those were measured as diffusivities, which we multiplied by our own heat capacities. For 19 oxide and nitride films the median was 0.8 too, but that range was 0.5 to 1.6, and it predicted the changes between one laboratory's films no better than assuming none. In–Zn and In–Ga–Zn oxides read 0.45 to 0.75, and no oxide of Hf or Zr could be checked. Other temperatures are nearly unchecked, and the cold values can be much lower still, as Si₃N₄'s was at 100 K.", "at_300_k_w_per_m_k": 1.21, "along_x_y_and_z_at_300_k_w_per_m_k": [1.08, 1.23, 1.32], "by_temperature_w_per_m_k": {"100 K": 0.48, "150 K": 0.749, "200 K": 0.952, "250 K": 1.1, "300 K": 1.21, "400 K": 1.36, "500 K": 1.44, "600 K": 1.49}}, "dielectric_response": {"method": "Perturbation theory in r²SCAN+rVV10 by our DFT code, on a shifted 2×2×2 mesh, with the ions' part from the harmonic modes at Γ. One soft mode can dominate that part in a cell.", "known_error": "These weren't themselves checked against measurements. In 356 oxide cells both constants were a median 2% above those of a method in VASP, whose static constant erred by about 25% against measured oxides. That one was 1.6 to 1.8 times too high for five of nine films with much La or Zr, and only 0.4 to 0.6 of the four highest measured constants, those of Nb₂O₅, SrTa₂O₆, LaLuO₃ and a bismuth borate.", "electronic_dielectric_constant": 3.11, "static_dielectric_constant": 7.8, "mean_born_charges_e": {"Al": 2.77, "B": 2.04, "N": -2.17, "O": -1.89, "Si": 3.23}}, "notes_on_the_results": {"caution": ["In this cell, as last relaxed in r²SCAN+rVV10 by our DFT code, boron has only two neighbours within 2 Å at 2 of 8 sites. The learned potential's fast quench often leaves such atoms, which a real glass needn't have. In r²SCAN+rVV10, cells with them typically have a harmonic mode at 1,800 to 2,100 cm⁻¹, which cells without them lack."]}, "run_times": ["r²SCAN+rVV10 relaxation, perturbation theory with a field and Allen–Feldman sums in our DFT code (103 atoms): 389 s on 16 vCPUs (AMD EPYC)."]}